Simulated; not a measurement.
{"formula": "KSb4F13", "space_group": "I-4", "property": "dielectric response", "method": {"name": "r²SCAN perturbation theory, at 0 K", "program": "dft", "known_error": "In our tests against measurements, in r²SCAN, electronic permittivities of main-group and closed-shell compounds were typically 4% too high (65 crystals), and static ones under 20 were 4% off (85, mostly measured at room temperature)."}, "notes": ["The indices and the reflectance, at normal incidence, hold well below the gap and above the vibrations, and the polarisability is by Clausius and Mossotti's relation. A single permittivity is a mean over directions, and the single index and the reflectance follow from the mean electronic permittivity. The principal indices are listed lowest first, and the birefringence is their spread.", "Tensors have x along a and y in the plane of a and b, and a Born tensor is that of the atom at its site's listed position, with a row for each direction of the field. An element's sites are numbered in the structure's order.", "The listed frequencies are harmonic, at Γ and transverse, with each degenerate set given once. Stability away from Γ wasn't calculated.", "The static permittivity is for a cell that keeps its shape, so it leaves out any part from a piezoelectric strain.", "The values leave out spin–orbit coupling.", "The remaining notes are on the crystal's structure and ground state.", "The gap of a halide in r²SCAN is typically 25 to 35% too narrow, by our tests."], "values": {"static_permittivity": 15.4, "electronic_permittivity": 2.58, "ionic_permittivity": 12.8, "refractive_index": 1.61, "principal_refractive_indices": [1.605, 1.605, 1.611], "birefringence": 0.006, "reflectance_below_the_gap": 0.054, "electronic_polarisability_Å3_per_formula_unit": 24.0, "static_permittivity_tensor": [[13.9, 0, 0], [0, 13.9, 0], [0, 0, 18.3]], "electronic_permittivity_tensor": [[2.57, 0, 0], [0, 2.57, 0], [0, 0, 2.6]], "born_charges_e": [{"site": "K", "mean": 1.33, "tensor": [[1.22, 0.06, 0], [-0.06, 1.22, 0], [0, 0, 1.54]]}, {"site": "Sb", "mean": 3.6, "tensor": [[3.15, -0.06, -0.08], [-0.08, 4.16, -0.1], [-0.18, -0.11, 3.47]]}, {"site": "F1", "mean": -1.62, "tensor": [[-1.47, -0.17, 0], [0.17, -1.47, 0], [0, 0, -1.91]]}, {"site": "F2", "mean": -1.23, "tensor": [[-1.3, -0.6, -0.04], [-0.86, -1.46, -0.41], [-0.22, -0.39, -0.91]]}, {"site": "F3", "mean": -1.22, "tensor": [[-1.23, -0.62, -0.35], [-0.32, -1.19, -0.43], [-0.31, -0.61, -1.22]]}, {"site": "F4", "mean": -1.08, "tensor": [[-1.05, -0.24, 0.37], [-0.32, -0.94, 0.09], [0.62, 0.12, -1.25]]}], "infrared_active_frequencies_cm-1": [53, 54, 69, 82, 96, 97, 111, 120, 133, 138, 154, 164, 182, 184, 231, 238, 249, 258, 288, 310, 458, 459, 488, 495, 551, 577], "permittivity_that_each_adds": [3.56, 3.9, 0.51, 0.18, 0.01, 0.37, 0.36, 0.6, 0.02, 0.06, 0.7, 0.15, 0.39, 0.68, 0.0, 0.31, 0.24, 0.0, 0.05, 0.0, 0.36, 0.01, 0.2, 0.02, 0.08, 0.0], "other_optical_frequencies_cm-1": [60, 87, 115, 141, 150, 192, 242, 257, 264, 478, 486, 532], "highest_polar_longitudinal_frequency_cm-1": 583}, "structure": {"cell": {"a": 9.551, "c": 6.371}, "sites": [["K", "2a", 0, 0, 0], ["Sb", "8g", 0.0241, 0.2979, 0.497], ["F", "2c", 0, 0.5, 0.25], ["F", "8g", 0.0709, 0.8501, 0.6633], ["F", "8g", 0.0846, 0.3675, 0.9032], ["F", "8g", 0.0959, 0.7701, 0.2713]], "relaxed_in": "r²SCAN", "starting_structure": "a calculated one from the Materials Project"}, "ground_state": {"method": "r²SCAN", "program": "dft", "energy_above_hull_meV_per_atom": 0, "magnetic_order": "none"}, "notes_on_the_results": {"notes": ["Of the 12.8 that the ions add to the mean permittivity, 3.90 comes from the vibration at 54 cm⁻¹ (kinetic energy 57% Sb, 27% F and 15% K) and 3.56 from that at 53 cm⁻¹ (60% Sb and 37% F). The polar vibrations' mean frequency, weighted by what each adds and taken over inverse squares, is 66 cm⁻¹.", "The lowest optical vibration's kinetic energy is 60% Sb and 37% F, and the highest one's 85% F and 15% Sb."]}, "run_times": {"this_property": ["r²SCAN DFPT Γ-point phonons, permittivity and Born charges with their ground state (18 atoms, 32 k-points, further k-points of its own for the field's response): 33 s on 16 vCPUs (AMD EPYC)."]}}